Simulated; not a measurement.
{"formula": "MgIr3(SO4)6", "space_group": "R3", "property": "band gap", "method": {"name": "HSE06, without phonons or spin–orbit coupling", "program": "dft", "known_error": "We have no test on such magnets, and in our tests on 44 magnetic insulators of 3d metals HSE06 missed the measured gap by 0.7 eV on average."}, "notes": ["The least direct gap is taken within one spin.", "In our tests on eight semiconductors of Ru or Ir, HSE06's gaps were 0.3 eV wider than measured on average, and r²SCAN's were the nearer in six.", "HSE06 with spin–orbit coupling isn't set up here for magnets.", "Spin–orbit coupling, which is left out, may change this gap.", "An atomic sphere holds only a third to three quarters of a 4d or 5d ion's spin.", "Coordinates of k are in the reciprocal axes of the conventional cell.", "The remaining notes are on the crystal's structure and ground state.", "Without a U, r²SCAN can turn an insulating oxide or halide with moments into a metal.", "r²SCAN can give a metal moments that are too large, or that the real one lacks, and can choose the wrong order."], "caution": "Some of these results are doubtful; see the notes after them.", "structure": {"cell": {"a": 8.137, "c": 22.335}, "sites": [["Mg", "3a", 0, 0, 0.0001], ["Ir", "3a", 0, 0, 0.2063], ["Ir", "3a", 0, 0, 0.5128], ["Ir", "3a", 0, 0, 0.714], ["S", "9b", 0.0006, 0.2966, 0.6075], ["S", "9b", 0.043, 0.6683, 0.7764], ["O", "9b", 0.0102, 0.8041, 0.0545], ["O", "9b", 0.0558, 0.2218, 0.9443], ["O", "9b", 0.0947, 0.2355, 0.5613], ["O", "9b", 0.0955, 0.535, 0.9259], ["O", "9b", 0.1184, 0.4555, 0.333], ["O", "9b", 0.1685, 0.7185, 0.4372], ["O", "9b", 0.1866, 0.7627, 0.8253], ["O", "9b", 0.1967, 0.762, 0.1267]], "relaxed_in": "r²SCAN", "starting_structure": "a guess, made by putting other elements into another crystal's structure, and relaxing or resizing it with learned potentials"}, "values": {"band_gap_eV": 0.59, "gap_type": "indirect", "valence_top_at": "zone-boundary point k = (0.5, 0, 0.5)", "conduction_bottom_at": "Γ", "least_direct_gap_eV": 0.66, "least_direct_gap_at": "Γ", "band_gap_with_spin_orbit_eV": null, "sizes_of_the_largest_moments_within_atomic_spheres_μB": {"Ir": 0.46}}, "ground_state": {"method": "r²SCAN", "program": "dft", "energy_above_hull_meV_per_atom": 0, "band_gap_eV": 0.0, "band_gap_with_spin_orbit_eV": 0.0, "magnetic_order": "ferromagnetic"}, "notes_on_the_results": {"notes": ["Both edges belong to the minority spin.", "HSE06 can hold up moments and open a false gap in a compound of a 4d or 5d metal that is really a metal, as many ruthenates and molybdates are.", "The structure was relaxed as a metal's, since r²SCAN leaves it no gap.", "The remaining notes are on the crystal's structure and ground state.", "The Ir ions lie on a symmetry axis and, by a rough count from the net moment, may have their d level partly filled. Uniform strains that split it led to no clearly lower state, but no run started from a Jahn–Teller distortion that alternates from ion to ion. So r²SCAN could have missed a gap that needs such a distortion, or an order of the orbitals or charges.", "The ground state's Fermi level lies less than 0.1 eV below a gap of about 2.4 eV, with 1 hole between them for every 34 atoms. A functional without exact exchange, or a high symmetry, can spread out a carrier that the real crystal traps.", "Spin–orbit coupling takes the ground state's density of states at the Fermi level from 0.26 to 0.42 per eV per atom.", "Spin–orbit coupling takes the ground state's largest spin moment from 0.27 to 0.13 μB."]}, "run_times": {"this_property": ["HSE06 single point with band energies, 2 runs (34 atoms, 50 k-points, spin-polarised): 2.3 min (bands at 3 k-points) and 3.3 min (bands at 5 k-points) on 32 vCPUs (AMD EPYC).", "PBEsol+U single point, 6 runs (34 atoms, 9 k-points, spin-polarised): 16 to 33 s each on 4 vCPUs (AMD EPYC), summing to 2.6 min.", "PBEsol+U search for the lowest filling of the orbitals (34 atoms, 9 k-points, spin-polarised, light settings): 85 s on 4 vCPUs (AMD EPYC).", "HSE06 single point with band energies (34 atoms, 50 k-points, bands at 5 k-points, spin-polarised): 7.7 min on 32 vCPUs (AMD EPYC).", "Together these used 7.4 vCPU-hours."]}}